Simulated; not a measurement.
{"formula": "NbVCo6", "space_group": "R3m", "property": "magnetic ground state among collinear orders", "method": {"name": "r²SCAN", "program": "dft", "known_error": "On metals of V to Ni other than oxides and halides in our tests, it told rightly whether a magnet has a net moment or is an antiferromagnet in 82 of 96, made strong magnets' net moments 14% too large on average, and gave moments to 13 of 22 that have no magnetic order. Its competing phases and elements may have used any of our builds. Put on one zero, their energies agreed within 0.13 meV per atom in nine of ten, but about one magnetic run in fifty ended in another state."}, "notes": ["The moments are spins alone, and a site's is that within a sphere whose radius is about 0.4 of its atom's shortest bond.", "A label such as Nb1 counts that element's sites, in the structure's order.", "Moments that are too large can reverse the polarisation's sign, as they do in iron.", "r²SCAN puts the magnetic metals Cr, Fe and Co too low in energy beside many of their compounds, so one that has been made can seem unstable, most of all where that element is among its competing phases.", "In our tests r²SCAN made most magnetic metals' net moments too large, a few by over half. A weak moment can be several times too large, and even a large one may not be real."], "caution": "Some of these results are doubtful; see the notes after them.", "values": {"magnetic_order": "ferrimagnetic", "kind_of_order_is_decided_in_this_method": true, "net_moment_μB_per_formula_unit": 4.11, "magnetisation_T": 0.52, "site_moments_μB": {"Nb1": -0.35, "Nb2": -0.32, "Nb3": -0.33, "V1": -1.32, "V2": -1.12, "V3": -1.17, "Co1": 0.98, "Co2": 0.93, "Co3": 1.13, "Co4": 1.51, "Co5": 1.22, "Co6": 0.79}, "spin_polarisation_at_fermi_level_percent": -58, "list_of_orders": [{"order": "the ground state's order (spins opposed in all of the Co2–V3 pairs at 2.41 Å, none of the Co4–Co5 pairs at 2.44 Å, all of the Co1–V1 pairs at 2.49 Å, none of the Co3–Co6 pairs at 2.49 Å, none of the Co2–Co3 pairs at 2.50 Å and none of the Co1–Co6 pairs at 2.59 Å)", "energy_meV_per_magnetic_atom": 0}, {"order": "spins opposed in all of the Co2–V3 pairs at 2.41 Å, none of the Co4–Co5 pairs at 2.44 Å, all of the Co1–V1 pairs at 2.49 Å, all of the Co3–Co6 pairs at 2.49 Å, none of the Co2–Co3 pairs at 2.50 Å and none of the Co1–Co6 pairs at 2.59 Å", "energy_meV_per_magnetic_atom": 8.4}, {"order": "spins opposed in all of the Co2–V3 pairs at 2.41 Å, none of the Co4–Co5 pairs at 2.44 Å, all of the Co1–V1 pairs at 2.49 Å, none of the Co3–Co6 pairs at 2.49 Å, none of the Co2–Co3 pairs at 2.50 Å and all of the Co1–Co6 pairs at 2.59 Å", "energy_meV_per_magnetic_atom": 8.7}]}, "structure": {"cell": {"a": 5.064, "c": 37.12}, "sites": [["Nb", "3a", 0, 0, 0], ["Nb", "3a", 0, 0, 0.219], ["Nb", "3a", 0, 0, 0.5018], ["V", "3a", 0, 0, 0.1105], ["V", "3a", 0, 0, 0.6098], ["V", "3a", 0, 0, 0.7162], ["Co", "9b", 0.1606, 0.8394, 0.8303], ["Co", "9b", 0.1619, 0.8381, 0.3321], ["Co", "9b", 0.1673, 0.8327, 0.9436], ["Co", "9b", 0.1709, 0.8291, 0.4416], ["Co", "9b", 0.1715, 0.8285, 0.0557], ["Co", "9b", 0.1731, 0.8269, 0.5556]], "relaxed_in": "r²SCAN", "starting_structure": "a calculated one from the Materials Project"}, "ground_state": {"method": "r²SCAN", "program": "dft", "energy_above_hull_meV_per_atom": 52}, "notes_on_the_results": {"notes": ["By their coarse meshes of k-points, the list's energies can be several meV off.", "The polarisation is averaged over about 0.1 eV, and is negative since it favours the minority spin.", "Spins are opposed in all of the Co2–V3 pairs at 2.41 Å and in none of the Co6–Co6 pairs at 2.43 Å.", "This is the lowest state found from 66 collinear starts. The list's distances and energies, per V or Co atom, are from rougher runs with fewer k-points, on the structure relaxed from parallel spins. Some spins of a parallel start turned over by themselves, so there is no relaxed parallel state to compare with. The list leaves out further states, from +9.9 up."]}}